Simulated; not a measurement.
{"formula": "NiTiTaO6", "space_group": "P4_2nm", "property": "band gap", "method": {"name": "HSE06, without phonons or spin–orbit coupling, but for the values that name the coupling", "program": "dft", "known_error": "In our tests on 44 magnetic insulators of 3d metals, HSE06 missed the measured gap, mostly an edge of absorption, by 0.7 eV on average, and was usually too wide."}, "notes": ["Whether the gap is direct is judged in the zone of the magnetic cell, which is twice as large as the crystal's primitive cell and folds its bands.", "That is with the moments along c, and is only an estimate, since a magnet's band edges may be other states in the two methods.", "The remaining notes are on the crystal's structure and ground state.", "r²SCAN+U can choose the wrong magnetic order, or give one to a crystal that really has none."], "structure": {"cell": {"a": 4.649, "c": 8.836}, "sites": [["Ni", "2a", 0, 0, 0], ["Ti", "2a", 0, 0, 0.3337], ["Ta", "2a", 0, 0, 0.665], ["O", "4c", 0.1916, 0.1916, 0.4976], ["O", "4c", 0.1923, 0.1923, 0.1641], ["O", "4c", 0.195, 0.195, 0.8359]], "relaxed_in": "r²SCAN+U (U = 2.4 eV on Ni and 1.4 eV on Ti)", "starting_structure": "a calculated one from the Alexandria database"}, "values": {"band_gap_eV": 2.1, "gap_type": "indirect", "least_direct_gap_eV": 2.18, "band_gap_with_spin_orbit_eV": 2.1, "sizes_of_the_largest_moments_within_atomic_spheres_μB": {"Ni": 0.93}}, "ground_state": {"method": "r²SCAN+U", "program": "dft", "energy_above_hull_meV_per_atom": 75, "band_gap_eV": 0.67, "band_gap_with_spin_orbit_eV": 0.67, "magnetic_order": "antiferromagnetic"}, "notes_on_the_results": {"notes": ["Spin–orbit coupling doesn't change the gap in r²SCAN+U on this structure, and so is taken not to change HSE06's."]}, "run_times": {"this_property": ["HSE06 single point with band energies (36 atoms, 24 k-points, bands at 5 k-points, spin-polarised): 3.1 min on 16 vCPUs (AMD EPYC)."]}}